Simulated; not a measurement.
{"formula": "Ba2MnNbO6", "space_group": "I4/mmm", "property": "altermagnetism and spin splitting", "method": {"name": "r²SCAN+U (U = 1.7 eV on Mn)", "program": "dft", "known_error": "Its classing of a given order agreed with a second analysis for all 137 antiferromagnets in our tests, so it is as sure as the calculated order and structure."}, "notes": ["These values belong to the calculated collinear order, which may well not be the real one, and another order would have others.", "The remaining notes are on the crystal's structure and ground state.", "In our tests on oxides, the gap in r²SCAN with a U missed measured ones by 0.5 eV on average, and was about as often too wide as too narrow.", "r²SCAN+U can choose the wrong magnetic order, or give one to a crystal that really has none.", "With a U, an order of the d orbitals can distort a crystal far more than it really does."], "structure": {"cell": {"a": 5.599, "c": 8.59}, "sites": [["Ba", "4d", 0, 0.5, 0.25], ["Mn", "2a", 0, 0, 0], ["Nb", "2b", 0, 0, 0.5], ["O", "4e", 0, 0, 0.2709], ["O", "8h", 0.2457, 0.2457, 0]], "relaxed_in": "r²SCAN+U (U = 1.7 eV on Mn)", "starting_structure": "a calculated one from the Materials Project"}, "values": {"is_altermagnet": false, "largest_spin_moment_within_a_sphere_μB": 3.34}, "ground_state": {"method": "r²SCAN+U", "program": "dft", "energy_above_hull_meV_per_atom": 1, "magnetic_order": "antiferromagnetic"}, "notes_on_the_results": {"notes": ["In the calculated order, spins are opposed in all of the Mn–Mn pairs at 5.60 Å and in half at 5.84 Å. The real crystal's pattern can be another.", "It isn't an altermagnet, since a translation takes one spin's atoms to the other's, which makes the two spins' bands the same at every k-point. None of the orders that were searched is one.", "The remaining notes are on the crystal's structure and ground state.", "The crystal's relaxation began in space group Fm-3m with 10 atoms in the primitive cell, and didn't keep that symmetry."]}}